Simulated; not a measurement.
{"material": "amorphous La₆₀Ta₄₀ oxide", "nominal_atomic_percent": {"La": 20.69, "O": 65.52, "Ta": 13.79}, "how_its_cells_were_made": "The learned potential PET-MAD-S 1.6 cooled 6 melts of about 99 atoms (starting temperature 4200 to 4400 K) at 91 to 97 K/ps, with its pressure corrected to DFT's, to 45% of their starting temperature, and then to 300 K in a few ps. VASP, in r²SCAN+rVV10 without spin, then relaxed each glass's atoms and volume at 0 K. Springs kept the hot anions from pairing. So fast a quench leaves more disorder than a real glass has, and the composition may really crystallise or unmix.", "cells": 6, "density": {"method": "The volume that VASP's r²SCAN+rVV10 gave after the learned potential's quench.", "known_error": "It was 4% from the measured density (root mean square) in 45 oxide glasses and dense films.", "g_per_cm3": 6.99}, "thermal_conductivity": {"method": "Calculated by the harmonic theory of Allen and Feldman, in r²SCAN+rVV10 without spin, by our plane-wave PAW DFT code. That relaxed each cell's atoms again at its volume, to 0.003 eV/Å, and found its force constants by perturbation theory, at 500 eV and Γ. They were interpolated to 4×4×4 wavevectors, with the long-ranged forces of the Born charges. A mode's diffusivity sums its couplings to the others by the heat flux, and we gave that sum's delta function a Gaussian's standard deviation of 0.92 to 0.95 meV, which is four spacings of the lower half of the modes. The modes have Bose–Einstein statistics, and the structure is frozen at every temperature. Anharmonicity, the long free paths of sound waves, any electrons' heat and a film's interfaces are left out.", "known_error": "It usually reads low, and it failed its check on films. For about 55 bulk oxide glasses at room temperature, it gave a median 0.8 of the measured value, and 0.65 to 1.1 for eight in ten. About a quarter of those were measured as diffusivities, which we multiplied by our own heat capacities. For 19 oxide and nitride films the median was 0.8 too, but that range was 0.5 to 1.6, and it predicted the changes between one laboratory's films no better than assuming none. In–Zn and In–Ga–Zn oxides read 0.45 to 0.75, and no oxide of Hf or Zr could be checked. Other temperatures are nearly unchecked, and the cold values can be much lower still, as Si₃N₄'s was at 100 K.", "numerical_tests": "In tests on three to fourteen oxide cells each, other k-points, a higher cutoff or HSE06 moved the value at 300 K by under 2%. Twice the atoms moved Al₂O₃'s by 2%, and SiO₂'s by −1 ± 8%. VASP's force constants, with our own sum, agreed within 3% in two cells.", "cautions": ["Some of these results are doubtful; see the notes after them."], "at_300_k_w_per_m_k": 0.674, "its_standard_error_over_the_cells": 0.02, "by_cell_at_300_k_w_per_m_k": {"1": 0.622, "2": 0.68, "3": 0.624, "4": 0.658, "5": 0.707, "6": 0.75}, "thermal_diffusivity_at_300_k_mm2_per_s": 0.312, "by_temperature_w_per_m_k": {"100 K": 0.381, "150 K": 0.496, "200 K": 0.577, "250 K": 0.634, "300 K": 0.674, "400 K": 0.723, "500 K": 0.75, "600 K": 0.766}, "notes_on_the_results": {"cautions": ["In cell 2, the Bragg reflections are near or over our limit for a glass, so there may be some crystalline order.", "In cells 4 and 6, some interpolated modes away from Γ are imaginary, and are left out."]}}, "minimum_thermal_conductivity": {"method": "Cahill and Pohl's formula, for comparison, with the speeds of sound from Voigt's averages of VASP's r²SCAN+rVV10 elastic constants. For those a learned potential proposed how the ions follow a strain.", "known_error": "For about 75 oxides and nitrides, the value at 300 K was a median 1.0 times the measured one, and 0.7 to 1.6 for eight in ten. Such cells' Young's moduli average about a fifth under the measured ones, so the speeds are probably a tenth low.", "longitudinal_and_transverse_speeds_km_per_s": [4.22, 2.16], "at_300_k_w_per_m_k": 0.72, "at_high_temperature_w_per_m_k": 0.77}, "thermodynamics": {"method": "Our harmonic sums over the same r²SCAN+rVV10 modes of our DFT code, at constant volume.", "known_error": "They weren't checked against measurements. They leave out anharmonicity, expansion, the glass transition and the configurational entropy.", "heat_capacity_j_per_g_k": {"100 K": 0.15, "150 K": 0.211, "200 K": 0.254, "250 K": 0.286, "300 K": 0.308, "400 K": 0.337, "500 K": 0.353, "600 K": 0.363}, "vibrational_entropy_at_300_k_j_per_k_and_mole_of_atoms": 23.7, "zero_point_energy_mev_per_atom": 60.2}, "vibrations": {"method": "Our sums over the same harmonic r²SCAN+rVV10 modes and Allen–Feldman diffusivities of our DFT code, with the cells pooled. A participation ratio is 1 where all atoms share a mode's energy equally.", "known_error": "They weren't checked against measurements. In four cells of various glasses, VASP's wavenumbers agreed within about 5 cm⁻¹ (root mean square). So small a cell describes the lowest band poorly, and overstates a localised mode's participation ratio.", "columns": ["per cent of the modes", "their mean diffusivity in mm²/s", "per cent of the conductivity at 300 K", "their mean participation ratio at Γ", "per cent of the infrared intensity at Γ, by the Born charges of every cell"], "by_wavenumber_per_cm": {"0 to 50": [3.4, 0.677, 9.2, 0.21, 0.3], "50 to 100": [11.2, 0.429, 19.2, 0.27, 1.6], "100 to 150": [11.9, 0.36, 16.9, 0.31, 3.6], "150 to 200": [10.4, 0.27, 10.7, 0.36, 6.0], "200 to 250": [8.5, 0.213, 6.6, 0.38, 6.7], "250 to 300": [8.0, 0.241, 6.8, 0.34, 12.7], "300 to 350": [7.8, 0.28, 7.2, 0.33, 16.5], "350 to 400": [7.0, 0.283, 6.1, 0.33, 9.4], "400 to 450": [5.5, 0.28, 4.4, 0.27, 5.7], "450 to 500": [4.5, 0.262, 3.1, 0.23, 5.3], "500 to 550": [4.4, 0.244, 2.6, 0.18, 5.4], "550 to 600": [3.7, 0.245, 2.0, 0.17, 7.4], "600 to 650": [3.5, 0.273, 1.9, 0.18, 8.4], "650 to 700": [3.0, 0.299, 1.6, 0.2, 4.9], "700 to 750": [2.4, 0.321, 1.2, 0.17, 3.1], "750 to 800": [1.6, 0.112, 0.3, 0.12, 1.2], "800 to 850": [2.3, 0.048, 0.1, 0.08, 1.2], "850 to 900": [1.2, 0.019, 0.0, 0.05, 0.7]}}, "dielectric_response": {"method": "Perturbation theory in r²SCAN+rVV10 by our DFT code, on a shifted 2×2×2 mesh, with the ions' part from the harmonic modes at Γ. One soft mode can dominate that part in a cell, so these are medians over every cell.", "known_error": "These weren't themselves checked against measurements. In 356 oxide cells both constants were a median 2% above those of a method in VASP, whose static constant erred by about 25% against measured oxides. That one was 1.6 to 1.8 times too high for five of nine films with much La or Zr, and only 0.4 to 0.6 of the four highest measured constants, those of Nb₂O₅, SrTa₂O₆, LaLuO₃ and a bismuth borate.", "electronic_dielectric_constant": 4.11, "static_dielectric_constant": 22.7, "mean_born_charges_e": {"La": 4.25, "O": -2.46, "Ta": 5.39}}, "run_times": ["r²SCAN+rVV10 relaxation, perturbation theory with a field and Allen–Feldman sums in our DFT code, 6 runs (98 to 99 atoms): 619 to 750 s each on 16 vCPUs (AMD EPYC)."]}